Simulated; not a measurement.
{"formula": "BaO", "space_group": "Fm-3m", "property": "an insulator's gap by GW with its levels iterated, and r²SCAN's screening held", "method": {"name": "evGW₀, starting from the crystal as relaxed in r²SCAN", "program": "VASP 6.6.1; our DFT code", "as_run": ["evGW₀, by VASP on top of our DFT code's G₀W₀, on the structure that r²SCAN relaxed in our DFT code, without spin–orbit coupling or phonons. The levels in G are iterated, while the orbitals and the screening stay r²SCAN's."], "by_quantity": ["band gap, least direct gap: evGW₀"], "in_general": "The quasiparticle levels are put back into the Green's function until they reproduce themselves, while the orbitals and the screening stay r²SCAN's. That suits s and p semiconductors, and fails where r²SCAN's bands are poor. Spin–orbit coupling and phonons are left out. On nine simple solids it missed measured gaps, with phonons' effect removed, by 0.1 eV on average and 0.4 at worst. Our DFT code calculates the first step and VASP the further cycles. Our own scripts extrapolate the first step in plane waves and k-points, add the cycles' change, and interpolate onto denser bands."}, "notes": ["evGW₀, by VASP on top of our DFT code's G₀W₀, on the structure that r²SCAN relaxed in our DFT code, without spin–orbit coupling or phonons. The levels in G are iterated, while the orbitals and the screening stay r²SCAN's.", "Convergence: the first step is our DFT code's, extrapolated in its k-mesh and basis. What the cycles add to it is VASP's, on 64 k-points with the screening cut off at 100 eV. The numerical error is about ±0.09 eV, its largest part from the first step's extrapolations."], "values": {"band_gap_by_evGW₀_in_eV": 4.06, "least_direct_gap_by_evGW₀_in_eV": 4.06}, "structure": {"cell": {"a": 5.544}, "sites": [["Ba", "4a", 0, 0, 0], ["O", "4b", 0.5, 0.5, 0.5]], "relaxed_in": "r²SCAN", "starting_structure": "a measured one from the Crystallography Open Database"}, "notes_on_the_results": {"notes": ["Band gap by evGW₀: 4.06 eV, direct, at X.", "Between the two edge states r²SCAN gives a gap of 2.38 eV, one step of GW from it gives 3.84 and evGW₀ gives 4.06.", "One step keeps only the share Z of the correction, 0.75 at the top and 0.84 at the bottom, and iterating the levels restores part of the rest."], "on_the_method": {"caveats": ["The numerical error is about ±0.09 eV, its largest part from the first step's extrapolations."], "uncertainty_of_the_calculation": {"band gap": "0.09 eV"}}}, "run_times": {"this_calculation": ["Our DFT code, G₀W₀@r²SCAN quasiparticle energies with their ground state, 6 runs (2 atoms): from 2 s (2×2×2 k-mesh, 105 bands, 100 eV screening cutoff) to 92 s (2×2×2 k-mesh, 1,430 bands, 600 eV screening cutoff) on 4 vCPUs (Intel Xeon), summing to 2.5 min.", "Our DFT code, r²SCAN single point with band energies (2 atoms, 6×6×6 k-mesh, bands at 9 k-points): 1 s on 4 vCPUs (Intel Xeon)."]}}